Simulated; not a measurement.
{"formula": "InCrSbO6", "space_group": "P4_2nm", "property": "piezoelectric response", "method": {"name": "r²SCAN+U (U = 1 eV on Cr), from the Berry phases and stresses of strained cells, the Born charges and the vibrations at Γ, at 0 K, with those charges from Berry phases, and with the electronic permittivity in HSE06, in its magnetic order", "program": "dft", "known_error": "In our tests of r²SCAN on three crystals like wurtzite, d₃₃ was 2 to 20% from the measured one, and a soft crystal's coefficients, or those whose electrons' and atoms' parts largely cancel, can be much further off; none of those tests was on a magnet."}, "notes": ["Perturbation theory here doesn't take r²SCAN with spin, so the electronic permittivity, on which k² and g rest in part, is HSE06's. In our tests HSE06's electronic permittivity was 5% below the measured one in MnO, and 7 to 25% below PBEsol+U's in four oxides.", "The coefficients are the independent ones of one domain, in Voigt's notation, with x along a and y in the plane of a and b. e is for a held strain, and d for a free crystal. Both change sign in the inverted crystal.", "The values leave out spin–orbit coupling.", "The remaining notes are on the crystal's structure and ground state.", "r²SCAN+U can choose the wrong magnetic order, or give one to a crystal that really has none."], "caution": "Some of these results are doubtful; see the notes after them.", "values": {"largest_longitudinal_e_C_per_m2": 0.47, "largest_longitudinal_d_pC_per_N": 4.1, "largest_shear_d_pC_per_N": 10.7, "size_of_hydrostatic_d_pC_per_N": 0.1, "largest_longitudinal_g_mV_m_per_N": 19.2, "largest_thickness_coupling_k2_percent": 0.4, "largest_shear_thickness_coupling_k2_percent": 2.5, "largest_clamped_film_e31f_C_per_m2": 0.93, "largest_harvesting_figure_GPa": 3.7, "e_C_per_m2": {"e15": 0.61, "e31": 0.1, "e33": -0.2}, "d_pC_per_N": {"d15": 10.7, "d31": 0.5, "d33": -0.8}, "elastic_constants_GPa": {"C11": 276, "C12": 186, "C13": 152, "C33": 419, "C44": 57.5, "C66": 202}}, "structure": {"cell": {"a": 4.653, "c": 9.362}, "sites": [["In", "2a", 0, 0, 0], ["Cr", "2a", 0, 0, 0.3316], ["Sb", "2a", 0, 0, 0.6652], ["O", "4c", 0.1813, 0.1813, 0.4949], ["O", "4c", 0.2006, 0.2006, 0.179], ["O", "4c", 0.2103, 0.2103, 0.8221]], "relaxed_in": "r²SCAN+U (U = 1 eV on Cr)", "starting_structure": "a calculated one from the Alexandria database"}, "ground_state": {"method": "r²SCAN+U", "program": "dft", "energy_above_hull_meV_per_atom": 69, "magnetic_order": "ferromagnetic"}, "notes_on_the_results": {"notes": ["The longitudinal e is largest in size along any direction 57° from c, at +0.47 C/m². Of that, +0.07 comes from the electrons with the atoms held, and +0.40 from the atoms' shifts.", "A plate's most nearly longitudinal thickness vibration has a coupling k² of up to 0.4%, with the plate's normal along (x, y, z) = (0.84, 0.00, 0.54). Along it, the static permittivity with the cell held is 24.7, and the stiffness against stretching is 284 GPa. A shear thickness vibration's k² is up to 2.5%, with the normal along any direction normal to c. Its motion is along (x, y, z) = (0.00, 0.00, 1.00) if the normal lies along x, with an e of 0.61 C/m² in size and a stiffness at zero field of 57.5 GPa. The static permittivity along that normal is 28.8.", "In a film that its substrate holds in the plane, the transverse coefficient e₃₁,f, which is the charge on its faces for a stretch in the plane, is up to 0.93 C/m² in size, with the film's normal along (x, y, z) = (0.90, 0.00, 0.43). With that normal, e₃₁,f is −0.92 C/m² for a stretch along (x, y, z) = (−0.43, 0.00, 0.90), against −0.18 for one across that. Of the −0.92, −0.15 comes from the electrons with the atoms held, and −0.77 from the atoms' shifts. The harvesting figure e₃₁,f²/ε is up to 3.7 GPa, with the normal along any direction 62° from c, where the film's relative permittivity is 25.8.", "In size, the largest longitudinal d is 4.1 pC/N, along any direction 56° from c. The largest voltage coefficient g of a plate with electrodes on its faces, which is d over the free crystal's permittivity, both along its normal, is 19.2 mV m/N, along any direction 51° from c. The largest shear coefficient of any cut is 10.7 pC/N in size, with the field along any direction normal to c, and the shear in a plane that contains the field. The hydrostatic coefficient, which is the polarisation that an equal pressure on all sides gives, is 0.1 pC/N in size. For a field along the polar axis, in whichever sense gives the larger result, the least of the three principal strain coefficients is −0.5 pC/N. That is no further from zero than its error of 0.8 pC/N, so its sign isn't settled.", "For comparison, the crystal was relaxed again and calculated wholly in PBEsol, with a U of 2.8 eV on Cr. Its volume there is 0.3% larger. Its gap on the k-mesh is then 0.49 eV. That gives a largest longitudinal e of 0.31 C/m² and d of 2.3 pC/N. That relaxation, and any run in PBEsol with phonons or Berry phases, count in this record's times, but not in its values.", "The remaining notes are on the crystal's structure and ground state.", "In our tests on oxides of tetravalent or pentavalent Cr, so narrow a gap in r²SCAN with a U was typically a quarter of HSE06's. So it may be several times too narrow, though the only one that we could set against measurement was too wide."]}, "run_times": {"this_property": ["r²SCAN+U finite-difference Γ-point phonons with their ground state (18 atoms, 192 k-points, spin-polarised): 7.6 min on 16 vCPUs (AMD EPYC).", "r²SCAN+U single point with Berry-phase polarisation, 27 runs (18 atoms, spin-polarised): from 21 s (256 k-points) to 90 s (500 k-points) on 16 vCPUs, summing to 19 min.", "HSE06 single point (18 atoms, 75 k-points, spin-polarised): 3.2 min on 16 vCPUs (AMD EPYC).", "HSE06 DFPT permittivity and Born charges with their ground state (18 atoms, 75 k-points, further k-points of its own for the field's response, spin-polarised): 4.8 min on 32 vCPUs (AMD EPYC).", "PBEsol+U single point, 8 runs (18 atoms, spin-polarised): from 10 s (32 k-points, light settings) to 49 s (75 k-points) on 4 vCPUs, summing to 3.5 min.", "PBEsol+U search for the lowest filling of the orbitals, 2 runs (18 atoms, 16 k-points, spin-polarised, light settings): 10 to 56 s each on 4 vCPUs (Intel Xeon).", "PBEsol+U relaxation (18 atoms, 100 k-points, spin-polarised, 5 steps): 16 s on 16 vCPUs (AMD EPYC).", "PBEsol+U single point with band energies (18 atoms, 192 k-points, bands at 66 k-points, spin-polarised): 17 s on 16 vCPUs (AMD EPYC).", "PBEsol+U single point with band energies, 2 runs (18 atoms, 192 k-points, bands at 6 k-points, spin-polarised): 34 s each on 4 vCPUs (AMD EPYC).", "PBEsol+U DFPT Γ-point phonons, permittivity and Born charges with their ground state (18 atoms, 192 k-points, further k-points of its own for the field's response, spin-polarised): 3.2 min on 16 vCPUs (AMD EPYC).", "PBEsol+U single point with Berry-phase polarisation, 5 runs (18 atoms, 500 k-points, spin-polarised): 22 to 66 s each on 16 vCPUs (AMD EPYC), summing to 3.5 min.", "Together these used 13 vCPU-hours."]}}